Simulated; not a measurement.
{"film": "amorphous In–Ga–Zn oxide (In:Ga:Zn = 2:3:1)", "defect": "one added H", "series": "Added H atoms in amorphous In–Ga–Zn oxide (In:Ga:Zn = 2:3:1), from site to site", "method": "Plane-wave PAW DFT in our DFT code, at the one k-point (¼, ¼, ¼) and at the film's own fixed lattice. r²SCAN found the structures, with the middle of a smooth cutoff at 330 eV in the searches and then at 540 eV. HSE06, DD-PBE0 and HISS are single points at those structures, at 510 eV. DD-PBE0 has 1/ε∞ = 0.282 of exact exchange, by the film's calculated ε∞, and HISS is a double range-separated hybrid. An even number of electrons was relaxed without spin, and then tested for a lower magnetic state in r²SCAN, but in the hybrids only at saddles with a narrow gap. \"HSE06, relaxed\" is no single point, but has each structure converged again in HSE06. At each charge DFT relaxed starting structures about the site, and for a full shell that stayed there a learned potential proposed more. The lowest form at the site was taken, which needn't be the lowest in the cell. Where hops were searched, it then settled, step by step, into any lower minimum that it reaches with its electrons kept, either over less than 0.2 eV or, if that minimum is no hop away, by a way no higher than its lowest hop. Values are for the settled form unless they say otherwise. H was searched throughout one sphere, of radius 3.5 Å about an O, so its forms lie at different places. At +1 it's a hydroxyl. At −1 it was searched as H⁻ on metal, and separately as a hydroxyl beside two electrons that metals trap within 4.2 Å of the H, and a level takes the lower of those in each method unless it says otherwise. That second search mostly began by drawing two metals together as the O between them made way. It had no learned potential, hops or settling, so how fast its form arises is unknown, and charge 0 wasn't started from it. A formation energy has the Fermi level at the conduction edge, counts O from ½O₂ and H from ½H₂ at rest, and has Kumagai and Oba's correction for a charge's images. A level (q/q′) is the Fermi level at which those charges tie. Levels are counted from the same method's conduction edge in the perfect cell, with its atoms at rest, so a negative one is in the gap and a positive one in the band. That edge is at Γ, from a 2×2×2 mesh. Electrons that spread over more than a quarter of the atoms are the band's, and give no value. Atoms' shares and charges, lengths and harmonic wavenumbers are r²SCAN's. A free energy adds the ideal gas and three modes for each atom that comes or goes, and no other change in the film's vibrations or edges. To see whether the glass itself had relaxed, each full shell's form was undone, with any missing O put back in the best of up to 25 holes. A form one hop away wasn't, and may include such a gain. It's the end of one of the lowest few hops, and others may end lower. In, Ga and Zn count as bonded to O within 2.65, 2.35 and 2.5 Å, and to H within 2.45, 2.2 and 2.25. A bond to O is broken or made if it passes that by 0.15 Å on both sides. Coordinates are in Å from the O, the vacant site, the H or the middle of two H.", "film's_making": "The film is modelled by 8 cubic, periodic and stoichiometric cells of 174 atoms, with no surface and no hydrogen of their own. A learned potential cooled each from a melt, at 10 K/ps from 1,900 to 700 K, at no pressure. r²SCAN relaxed the cells to zero pressure, though a cube keeps a shear stress of about 1 GPa, and aged them: it put a vacancy (neutral, and +2) or a proton at each O, or a hydride beside each metal atom, relaxed, undid that and relaxed again, and kept any form that was over 0.04 eV lower with no O–O or metal–metal bond. A wider search can still find lower ones. A sputtered or ALD film isn't made so, and its structure may differ.", "known_errors": "At 34 sites r²SCAN's search was repeated with twice the effort and another seed. Of their 60 forms, 49 kept their energy within 0.05 eV. Seven came out lower, by up to 0.4 eV (about 30% of r²SCAN's gap), and four higher, by up to 0.75. Forms in five compositions were relaxed again in cells eight times as large, in r²SCAN at the lower cutoff and with no new search. Some bare vacancies then gave their electrons to the band, and fell by 0.4 to 1.5 eV (30% of r²SCAN's gap or more), so the small cell can hold forms that a film wouldn't. They were all three neutral ones whose filled level lay within 0.3 eV of the conduction edge, three of 13 from there to 0.7, and seven of nine at +1 within 0.6, but none of 13 deeper forms. With electrons kept at the defect, 39 levels moved by 0.05 eV (root mean square; 4% of that gap), and 81 formation energies by 0.06, but 20 others, in which more than five atoms move over 0.5 Å, by 0.18 (15%). At the same structures, 16 r²SCAN levels differed in VASP by 0.04 eV, and 40 formation energies by 0.07 (root mean squares; 3 and 5% of the gap). From each method's conduction edge, 29 levels lay on average 0.57 eV higher in r²SCAN than in the RPA with G₀W₀'s edge, and 0.40 higher in HSE06 (19 and 14% of G₀W₀'s gap). DD-PBE0's and HISS's differed from the RPA's by 2 and 5% of it (root mean squares), though their gaps are 17% wider. Those tests were made before the hydroxyl was searched at −1. With about twice the starts its energy stayed within 0.05 eV at 17 of 24 sites, fell at six, by up to 0.3 eV (about 25% of r²SCAN's gap), and rose at one, by 0.4. A site then also starts from the whole cell's other minima, which lowered about one in eight, by a median of 0.3 eV and up to 1.2. Others may be missed by as much. In cells eight times as large, 20 forms with two electrons trapped beside one H were relaxed again too. Five of the nine whose filled level lay over r²SCAN's conduction edge or within 0.3 eV of it gave them to the band, but none of 11 deeper ones. With their electrons kept, their levels moved by 0.05 eV (root mean square; 3% of r²SCAN's gap). With the hydroxyl, 13 r²SCAN levels differed in VASP by 0.02 eV (2% of the gap), and 11 lay on average 0.57 eV over the RPA's, HSE06's 0.36 over, DD-PBE0's 0.04 under and HISS's 0.06 over (19, 12, 1 and 2% of G₀W₀'s gap). The correction for images puts its whole charge at the H, which by a model of two point charges lowers its level by about 0.02 eV.", "lab_check": "We found no measured thermodynamic level or formation energy of this defect in an amorphous film, so those and their trends with composition are unchecked. r²SCAN and HSE06 make H a shallow donor in crystalline ZnO, In₂O₃ and β-Ga₂O₃, as H or muonium is observed to be, while DD-PBE0 and HISS put its (+1/−1) level 0.3 eV under β-Ga₂O₃'s conduction edge. In dense amorphous InGaZnO₄ each method makes the lowest H⁺ stabler than the lowest H⁻ up to the conduction edge, in all eight cells, and in HSE06 no neutral atom was stable at any of 58 sites, as measured carriers and muons imply. A hydroxyl beside two trapped electrons, which was searched after that check, is stabler than the cell's lowest H⁺ at the edge in one of them in DD-PBE0 and HISS, and in none in r²SCAN or HSE06. With no bar set, H⁻'s filled level there (at the 50 or so sites where it stood out from the valence band) was on average 27% shallower in HSE06 than a measured state that grows with H but may be OH's, and 3 to 6% deeper in HISS and DD-PBE0. Five of hydrogen's harmonic wavenumbers in crystalline ZnO and In₂O₃ were 5.3% from measured ones in r²SCAN (root mean square, with the stretches' anharmonicity taken out), which just misses our bar of 5%. HSE06's gap of amorphous InGaZnO₄ is 21% under measured ones, and DD-PBE0's and HISS's are 8 to 9% over.", "cell": {"atoms": "In24 Ga36 Zn12 O102", "side_Å": 12.92, "film's_density_g/cm³": 5.81}, "site": "cell 8, site 119, an O that was chosen at random, apart from its cell's others", "cell's_gap_eV": {"r²SCAN": 1.4, "HSE06": 2.5, "DD-PBE0": 3.52, "HISS": 3.47, "HSE06, relaxed": 2.58}, "calculated_static_permittivity_in_the_correction": 12.9, "charges": [{"charge": "+1", "starting_structures": "66, of which 12 went to another place or bonding", "hydrogen_is": "a hydroxyl", "hydrogen": [{"nearest_O_Å": 0.975, "next_O_Å": 1.94, "between_those_O_Å": 2.85, "nearest_O's_metals": "Ga at 1.88 Å (4 O), In at 2.15 Å (6 O)", "Bader_charge_e": 0.61}], "from_the_chosen_site_Å": 3.46, "film's_change": {"furthest_move": "Zn by 0.96 Å", "move_over_0.5_Å": "1 Zn and 2 Ga", "bonds_broken": "1 Ga–O and 1 Zn–O", "bonds_made": "1 Ga–O and 1 Zn–O"}, "atoms_within_3.5_Å_xyz": "H 0.00 0.00 0.00; O 0.97 -0.07 -0.01; O -1.76 -0.22 0.77; Ga 1.58 -1.46 1.09; Ga -0.87 -0.20 2.44; In 1.86 0.27 -1.94; O -0.61 -2.64 0.05; O 0.31 2.73 0.29; Ga -2.19 -1.72 -0.46; O 0.26 -1.69 2.37; O -0.11 0.97 -2.80; O 0.59 0.86 2.83; Ga 1.32 2.11 1.71; O -2.49 2.22 -0.59; Ga -3.28 0.83 0.40", "H's_wavenumbers_cm⁻¹": [3531, 1080, 721], "formation_energy_eV": {"r²SCAN": -0.62, "HSE06": -0.46, "DD-PBE0": -0.04, "HISS": -0.05, "HSE06, relaxed": -0.41}, "of_which_the_images'_correction_in_r²SCAN_eV": 0.09, "to_add_for_a_free_energy_eV": {"for its H, against 0.05 bar of H₂": {"100 °C": 0.45}}}, {"charge": "0", "searched_without": "any start from the hydroxyl beside trapped electrons, which with one electron may be a form too, and the lowest", "starting_structures": "2, of which 2 gave electrons to the conduction band", "no_form": "r²SCAN found none here, and the hybrids weren't tried."}, {"charge": "−1", "searched_as": "H⁻ on metal", "starting_structures": "45, of which 6 went to another place or bonding and 6 gave electrons to the conduction band", "hydrogen_is": "H on metal", "hydrogen": [{"nearest_O_Å": 2.485, "its_metals": "In at 1.90 Å (5 O), In at 1.97 Å (6 O)", "Bader_charge_e": -0.43}], "from_the_chosen_site_Å": 2.26, "film's_change": {"furthest_move": "O by 0.71 Å", "move_over_0.5_Å": "3 O and 1 Zn", "bonds_broken": "1 Ga–O and 2 Zn–O", "bonds_made": "1 In–O, 1 Ga–O and 3 Zn–O"}, "atoms_within_3.5_Å_xyz": "H 0.00 0.00 0.00; In -1.11 0.36 -1.50; In 1.51 1.24 0.24; O -0.26 2.31 -0.87; O 2.31 -0.89 -0.54; O -2.57 -0.47 -0.11; O 0.65 -0.53 -2.59; O 0.95 1.21 2.26; O -0.81 -1.54 2.12; Ga -2.37 -0.68 1.70; O -0.02 -2.95 -1.08; Ga 1.69 -2.27 -1.59; O 2.34 1.80 -1.57; In -0.35 -3.22 0.99; Ga 1.32 -0.33 3.18", "H's_wavenumbers_cm⁻¹": [1279, 1072, 750], "highest_filled_Kohn–Sham_level_with_over_8%_on_H,_where_near_or_over_the_valence_edge_eV": {"r²SCAN": -1.24, "HSE06": -2.08, "DD-PBE0": -3.05, "HISS": -2.87}, "formation_energy_eV": {"r²SCAN": 1.3, "HSE06": 1.13, "DD-PBE0": 0.69, "HISS": 0.74}, "of_which_the_images'_correction_in_r²SCAN_eV": 0.12, "to_add_for_a_free_energy_eV": {"for its H, against 0.05 bar of H₂": {"100 °C": 0.31}}}, {"charge": "−1", "searched_as": "a hydroxyl beside two trapped electrons", "starting_structures": "102, of which 27 gave electrons to the conduction band, 11 trapped their charge elsewhere in the film and 23 went to another place or bonding. The structure given was relaxed from a minimum of another search in this cell", "hydrogen_is": "a hydroxyl", "hydrogen": [{"nearest_O_Å": 0.967, "next_O_Å": 2.57, "between_those_O_Å": 2.69, "nearest_O's_metals": "Zn at 2.00 Å (5 O), Ga at 2.18 Å (5 O), In at 2.30 Å (5 O)", "Bader_charge_e": 0.53}], "trapped_electrons": {"of_the_highest_filled_level": "In with 3 O has 27% (and gains 0.84 e), In with 5 O has 9% (and gains 0.19 e)", "closest_of_those_metals": "In–In at 2.95 Å, against 3.48 in the perfect film"}, "from_the_chosen_site_Å": 3.36, "film's_change": {"furthest_move": "O by 0.99 Å", "move_over_0.5_Å": "4 O and 1 Zn", "bonds_broken": "2 In–O, 1 Ga–O and 2 Zn–O", "bonds_made": "2 In–O and 4 Zn–O"}, "atoms_within_3.5_Å_xyz": "H 0.00 0.00 0.00; O -0.07 0.79 0.55; Zn -0.85 2.09 -0.75; In 0.75 -2.15 0.97; In 2.09 0.47 1.27; O -1.70 -1.09 1.60; O 1.19 -1.45 -1.77; O -0.10 1.23 -2.36; Ga 1.47 0.33 -2.23; Ga -0.92 0.39 2.52; In -2.65 -0.82 -0.24; O 2.54 1.02 -0.82; O -2.61 1.10 -1.06; O -1.92 -1.56 -2.07; O 0.81 0.15 3.21; Zn -0.35 -2.70 -2.09; O -1.19 2.25 2.31", "H's_wavenumbers_cm⁻¹": [3645, 856, 757], "trapped_electrons'_Kohn–Sham_level_eV": {"r²SCAN": -0.43, "HSE06": -1.02, "DD-PBE0": -1.91, "HISS": -1.54, "HSE06, relaxed": -1.14}, "formation_energy_eV": {"r²SCAN": 0.42, "HSE06": 0.13, "DD-PBE0": -0.31, "HISS": -0.21, "HSE06, relaxed": 0.1}, "of_which_the_images'_correction_in_r²SCAN_eV": 0.11, "to_add_for_a_free_energy_eV": {"for its H, against 0.05 bar of H₂": {"100 °C": 0.44}}, "relaxed_at_+1,_in_r²SCAN_at_the_lower_cutoff": {"over_the_form_given_at_+1_eV": 0.53, "film's_furthest_atom_from_its_first_place_Å": 0.67}}], "level_(+1/−1)_from_the_conduction_edge_eV": {"r²SCAN": 0.52, "HSE06": 0.29, "DD-PBE0": -0.13, "HISS": -0.08, "HSE06, relaxed": 0.25}, "that_level_with_each_form_at_−1_eV": {"searched as H⁻ on metal": {"r²SCAN": 0.96, "HSE06": 0.79, "DD-PBE0": 0.36, "HISS": 0.4}, "searched as a hydroxyl beside two trapped electrons": {"r²SCAN": 0.52, "HSE06": 0.29, "DD-PBE0": -0.13, "HISS": -0.08, "HSE06, relaxed": 0.25}}, "stable_charge_at_the_conduction_edge,_before_any_hop": {"r²SCAN": "+1", "HSE06": "+1", "DD-PBE0": "−1", "HISS": "−1", "HSE06, relaxed": "+1"}, "those_methods_agree_on_it": false, "notes": ["In the first form at −1, relaxing in HSE06 led to another structure, with a move of 0.5 Å, so that has no value."], "note_on_the_runs": "A run of rough relaxations has up to four, with the time of all and the steps of the longest.", "run_times": ["rough r²SCAN relaxations of a search, in our DFT code, 63 runs (174 to 175 atoms): 91 to 2,093 s each on 4 vCPUs (AMD EPYC, Intel Xeon).", "relaxations with a learned potential, and not DFT, 2 runs (175 atoms): 5 to 6 s each on one shared H100.", "r²SCAN relaxation and single point, in our DFT code, 6 runs (174 to 175 atoms): 180 to 622 s each on 8 vCPUs (AMD EPYC, Intel Xeon).", "single points in HSE06, DD-PBE0, HISS, with the search for lower states, in our DFT code, 4 runs (174 to 175 atoms): 42 to 54 s each on one H100.", "HSE06 relaxation and single point, in our DFT code, 4 runs (174 to 175 atoms): 23 to 39 s each on one H100.", "r²SCAN force constants by finite differences, in our DFT code, 3 runs (175 atoms): 388 to 421 s each on 8 vCPUs (AMD EPYC, Intel Xeon).", "the molecule H₂ in each method, in our DFT code (2 atoms): 59 s on one H200.", "single points in r²SCAN, HSE06, DD-PBE0, HISS, with the search for lower states, in our DFT code (174 atoms): 132 s on one H100.", "single points in HSE06, with the search for lower states, in our DFT code (174 atoms): 39 s on one H100."]}